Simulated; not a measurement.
{"formula": "C12H32Br2CuO10", "space_group": "P-1", "property": "band gap", "method": {"name": "HSE06, without phonons or spin–orbit coupling", "program": "dft", "known_error": "In our tests on nine magnetic oxides of copper, HSE06's gap was always wider than the measured one, by 1.4 eV on average."}, "notes": ["The least direct gap is taken within one spin.", "Excitations within a partly filled d shell can absorb light far below this gap.", "Coordinates of k are in the reciprocal axes of the conventional cell.", "The remaining notes are on the crystal's structure and ground state.", "r²SCAN binds monovalent Cu in oxides too weakly against divalent Cu and the metal, by about 0.1 eV for each Cu atom in our test against measurement. So it makes Cu₂O unstable against CuO and Cu, though the real one is stable. r²SCAN binds monovalent Cu in halides too weakly against divalent Cu and the metal, by 0.3 to 0.5 eV for each Cu atom in our tests against measurement. So it makes the real CuCl, CuBr and CuI unstable, and halides with less Cu too stable.", "r²SCAN+rVV10 can choose the wrong magnetic order, or give one to a crystal that really has none."], "caution": "The crystal's structure or ground state is in some doubt; see the notes after the results.", "structure": {"cell": {"a": 7.113, "b": 8.261, "c": 9.855, "alpha": 73.8, "beta": 68.43, "gamma": 73.18}, "sites": [["Cu", "1a", 0, 0, 0], ["H", "2i", 0.0526, 0.9107, 0.4188], ["H", "2i", 0.0692, 0.736, 0.6642], ["H", "2i", 0.1821, 0.735, 0.326], ["H", "2i", 0.1642, 0.5588, 0.5704], ["H", "2i", 0.1957, 0.0648, 0.7139], ["H", "2i", 0.2545, 0.9881, 0.1486], ["H", "2i", 0.2325, 0.8623, 0.7825], ["H", "2i", 0.2696, 0.2876, 0.0999], ["H", "2i", 0.28, 0.4242, 0.295], ["H", "2i", 0.3154, 0.1387, 0.4711], ["H", "2i", 0.2776, 0.4852, 0.7918], ["H", "2i", 0.4874, 0.8843, 0.1941], ["H", "2i", 0.4352, 0.1968, 0.5451], ["H", "2i", 0.4588, 0.4804, 0.1171], ["H", "2i", 0.5325, 0.1794, 0.0788], ["H", "2i", 0.4925, 0.4889, 0.6253], ["C", "2i", 0.2055, 0.8368, 0.3663], ["C", "2i", 0.2095, 0.657, 0.6008], ["C", "2i", 0.326, 0.952, 0.2372], ["C", "2i", 0.3871, 0.2341, 0.1573], ["C", "2i", 0.3548, 0.5681, 0.6904], ["C", "2i", 0.4206, 0.3737, 0.2106], ["O", "2i", 0.1354, 0.9737, 0.7972], ["O", "2i", 0.3211, 0.103, 0.2822], ["O", "2i", 0.298, 0.1819, 0.5582], ["O", "2i", 0.3162, 0.7637, 0.4709], ["O", "2i", 0.4156, 0.6963, 0.7267], ["Br", "2i", 0.0387, 0.6937, 0.0739]], "relaxed_in": "r²SCAN+rVV10", "starting_structure": "a measured one from the Crystallography Open Database"}, "values": {"band_gap_eV": 3.2, "gap_type": "between opposite spins", "valence_top_at": "zone-boundary point k = (0.5, 0.5, 0.5)", "conduction_bottom_at": "Γ", "least_direct_gap_eV": 3.42, "least_direct_gap_at": "zone-boundary point k = (0.5, 0, 0)", "sizes_of_the_largest_moments_within_atomic_spheres_μB": {"Cu": 0.67}}, "ground_state": {"method": "r²SCAN+rVV10", "program": "dft", "energy_above_hull_meV_per_atom": 163, "band_gap_eV": 1.43, "magnetic_order": "ferromagnetic", "kind_of_order_is_decided_in_this_method": false}, "notes_on_the_results": {"notes": ["The valence top is in the majority spin, and the conduction bottom in the other.", "The remaining notes are on the crystal's structure and ground state.", "The crystal's relaxation moved far from the starting structure.", "Its volume ends 9% smaller than in the measured structure from which it began. The calculation leaves out thermal and zero-point expansion.", "The magnetic order is undecided, since the lowest states are too close to rank with confidence. The spins lie 7.1 Å or more apart and hardly couple, so they would be paramagnetic at all but the lowest temperatures.", "The gap depends on the order: in r²SCAN+rVV10 and on the same k-points, another state, with opposed spins and no net moment, has a gap that is 0.11 eV wider."]}, "run_times": {"this_property": ["HSE06 single point with band energies (57 atoms, 18 k-points, bands at 6 k-points, spin-polarised): 34 s on 32 vCPUs (Intel Xeon)."]}}